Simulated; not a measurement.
{"formula": "Ag2InGaSe4", "space_group": "I-4", "property": "point defect", "of": {"defect": "F on Se's site"}, "method": {"name": "r²SCAN+rVV10 supercell at one k-point, searched from several starting structures in PBEsol, corrected for its size, and set against HSE06's band edges", "program": "VASP 6.6.1, with our DFT code for the band edges and the permittivity, and pydefect 0.10.1 for the correction"}, "notes": ["Charges from +1 to −1 were calculated, in a supercell of 48 atoms whose images lie 11.1 Å apart. There, at one mean-value k-point, away from Γ, VASP relaxed twelve defect structures with PBEsol, and then, with r²SCAN+rVV10, the best at each charge that the defect held. A relaxation stops, often at its first step in the second functional, once it is predicted to gain under 4 meV more in the first or 8 meV in the second, and that gain is counted. One that runs out of steps may have up to 50 meV left. The size correction (after Kumagai and Oba) uses a static permittivity of 10.7 to 11.0 by axis.", "F₂ is taken as no richer than at 1000 K and 1 bar, and all else is at 0 K.", "Only the nearest neighbours are listed, so longer bonds may be left out.", "The remaining notes are on the crystal's structure and ground state.", "r²SCAN+rVV10 puts Cu's and Ag's filled d levels too high, so such a compound's gap is typically 0.6 to 1.1 eV too narrow, and can close."], "structure": {"cell": {"a": 6.048, "c": 11.377}, "sites": [["Ag", "2a", 0, 0, 0], ["Ag", "2c", 0, 0.5, 0.25], ["In", "2b", 0, 0, 0.5], ["Ga", "2d", 0, 0.5, 0.75], ["Se", "8g", 0.2316, 0.2643, 0.6312]], "relaxed_in": "r²SCAN+rVV10", "starting_structure": "a calculated one from the Materials Project"}, "values": {"host_band_gap_eV": 1.18, "stable_charges": [1, -1], "transition_levels": [{"charges": "+1/-1", "above_valence_band_eV": 0.88, "below_conduction_band_eV": 0.3}], "formation_energy_with_fermi_level_at_valence_band_top_eV": {"+1": 0.69, "-1": 2.46}, "formation_energy_with_fermi_level_in_mid_gap_eV": 1.28, "growth_for_these_energies": {"favours_the_defect": "most", "chemical_potentials_from_elements_at_0_K_eV": {"F": -3.63, "Se": -0.58}, "in_equilibrium_with": ["elemental Ag", "solid AgGaSe₂ from the Materials Project", "solid AgInSe₂ from the Materials Project", "solid GaF₃ from the Materials Project", "solid InGaSe₃ from the Materials Project"]}}, "ground_state": {"method": "r²SCAN+rVV10", "program": "our DFT code", "energy_above_hull_meV_per_atom": 1, "magnetic_order": "none"}, "notes_on_the_results": {"notes": ["Aligned by the mean electrostatic potential, HSE06's valence-band top lies 0.35 eV below r²SCAN+rVV10's, and its conduction-band bottom 0.25 eV above r²SCAN+rVV10's, whose gap is 0.59 eV with the supercell's settings. Unless it is said below, a deep level stays put while those edges move, so its depth changes by that edge's shift.", "The level (+1/−1) takes more than one electron at once (negative U), and there the charge 0 lies 0.29 eV higher by a hydrogen-like estimate.", "At a charge of +1, it has 1 Ga at 1.94 Å and 1 In at 2.22 Å, where Se had 1 Ga at 2.41 Å, 1 In at 2.60 Å and 2 Ag at 2.64 Å (of which 2 Ag are now 3.92 to 4.02 Å away), and lies 1.0 Å off the site, and 2 Ag atoms have moved 0.6 to 0.7 Å away from the defect's site. At a charge of −1, it has 1 Ga at 1.84 Å, 2 Ag at 2.61 to 2.79 Å and 1 In at 2.68 Å, where Se had 1 Ga at 2.41 Å, 1 In at 2.60 Å and 2 Ag at 2.64 Å, and lies 1.0 Å off the site, and one In atom has moved 0.9 Å towards the defect's site."], "on_the_method": {"known_error": "Twenty donors' levels were 0.15 eV from measured ones on average, but the seven deeper than 0.1 eV were 0.4 off and the worst 1.4; formation energies were 0.5 eV off for Schottky and Frenkel pairs, nearly all in halides, and a like calculation of neutral oxygen vacancies was 0.8 eV off."}}, "run_times": {"this_property": ["Our DFT code, r²SCAN single point, 2 runs (8 atoms): 7 s (4×4×4 k-mesh) and 19 s (200 k-points) on 4 vCPUs (AMD EPYC).", "Our DFT code, r²SCAN single point with band energies, 2 runs (8 atoms, 5×5×5 k-mesh): 12 s (bands at 3 k-points) and 23 s (bands at 97 k-points) on 4 vCPUs (AMD EPYC).", "Our DFT code, HSE06 single point (8 atoms, 75 k-points): 30 s on 16 vCPUs (AMD EPYC).", "Our DFT code, r²SCAN single point with band energies (8 atoms, 5×5×5 k-mesh, bands at 4 k-points): 10 s on 4 vCPUs (AMD EPYC).", "Our DFT code, r²SCAN DFPT Γ-point phonons, permittivity and Born charges with their ground state (8 atoms, 200 k-points, further k-points of its own for the field's response): 5.1 min on 4 vCPUs (Intel Xeon 6975P-C).", "pydefect, finite-size charge corrections, 12 runs: 1 to 5 s each on 4 vCPUs, summing to 30 s.", "Its runs, timed or not, include those on the perfect crystal, and any on an element, but not those behind its hull of competing phases."]}}